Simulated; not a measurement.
{"series": "Capture at the (0/-1) level of defects on a site of O in α-quartz SiO₂", "what_changes": "the atom that is put in", "about": "These values are gathered from the members' own records, and the series may have further members that aren't given here. A pair of members is compared in the methods that have both. The methods disagree on it if two put it in opposite orders, each by more than any stated margin, and it's otherwise too close to tell if one is within that margin. Signs are counted likewise. A percentage is null where the mean size is within the margin. Agreement between methods doesn't show that they're right.", "quantities": [{"quantity": "the level above the valence band, in eV", "methods_and_checks": ["DFT, in supercells of 120 to 224 sites, with the screened hybrid HSE06, r²SCAN with 1/ε∞ of exact exchange (DD-r²SCAN), the middle-range hybrid HISS and plain r²SCAN. Each has its own band edges and its own curves, along the line between the two charges' minima. A small v is a vacancy. HSE06's levels passed their lab check, missing 55 measured ones, mostly in Si, Ge and GaN, by 0.13 eV on average (10% of the gap), while HISS's and r²SCAN's failed it. HSE06's differences within a host missed by 0.14 eV, nearly their own mean size, its only three in oxides were about 0.4 eV too shallow, and no gate oxide or silicon nitride was checked."], "members": [{"member": "v_O", "note": "Its own record has further notes. It's outside the gap in r²SCAN.", "HSE06": 7.75, "DD-r²SCAN": 9.59, "HISS": 8.64, "r²SCAN": 6.78}, {"member": "C_O", "note": "Its own record has further notes.", "HSE06": 5.11, "DD-r²SCAN": 7.03, "HISS": 5.97, "r²SCAN": 4.22}, {"member": "N_O", "note": "Its own record has further notes.", "HSE06": 3.75, "DD-r²SCAN": 5.64, "HISS": 4.54, "r²SCAN": 2.9}, {"member": "P_O", "note": "Its own record has further notes.", "HSE06": 4.92, "DD-r²SCAN": 6.75, "HISS": 5.72, "r²SCAN": 4.06}, {"member": "As_O", "note": "Its own record has further notes. ", "HSE06": 5.15, "DD-r²SCAN": 6.95, "HISS": 5.93, "r²SCAN": 4.28}, {"member": "Br_O", "note": "Its own record has further notes.", "HSE06": 5.69, "DD-r²SCAN": 7.71, "HISS": 6.6, "r²SCAN": 4.91}], "agreement": {"margin": 0.03, "all methods": {"on_each_member's_sign": {"agree": 6, "disagree": 0}, "on_each_pair's_order": {"agree": 14, "disagree": 1}}, "DD-r²SCAN against HSE06": {"on_each_member's_sign": {"agree": 6, "disagree": 0}, "on_each_pair's_order": {"agree": 14, "disagree": 1}, "mean_difference": 1.88, "mean_absolute_difference_as_percent_of_the_mean_size": 34.9, "mean_absolute_difference_in_changes_between_members_as_percent_of_their_mean_size": 6.4}, "HISS against HSE06": {"on_each_member's_sign": {"agree": 6, "disagree": 0}, "on_each_pair's_order": {"agree": 14, "disagree": 1}, "mean_difference": 0.838, "mean_absolute_difference_as_percent_of_the_mean_size": 15.5, "mean_absolute_difference_in_changes_between_members_as_percent_of_their_mean_size": 4.5}, "r²SCAN against HSE06": {"on_each_member's_sign": {"agree": 6, "disagree": 0}, "on_each_pair's_order": {"agree": 15, "disagree": 0}, "mean_difference": -0.87, "mean_absolute_difference_as_percent_of_the_mean_size": 16.1, "mean_absolute_difference_in_changes_between_members_as_percent_of_their_mean_size": 4.8}}}, {"quantity": "the mean of the two charges' relaxation energies, in eV", "methods_and_checks": ["DFT, in supercells of 120 to 224 sites, with the screened hybrid HSE06, r²SCAN with 1/ε∞ of exact exchange (DD-r²SCAN), the middle-range hybrid HISS and plain r²SCAN. Each has its own band edges and its own curves, along the line between the two charges' minima. A small v is a vacancy. These missed their lab check: 20 in HSE06, mostly in GaN, were too large by 0.17 eV on average (53% of their mean), as an offset and not a factor, though changes within a host were good to 28%."], "members": [{"member": "v_O", "note": "Its own record has further notes. HSE06's, DD-r²SCAN's, HISS's and r²SCAN's rest on an extended curve.", "DD-r²SCAN": 2.01, "HISS": 1.94}, {"member": "C_O", "note": "Its own record has further notes.", "HSE06": 1.32, "DD-r²SCAN": 1.33, "HISS": 1.34}, {"member": "N_O", "note": "Its own record has further notes.", "HSE06": 1.33, "DD-r²SCAN": 1.4, "HISS": 1.39, "r²SCAN": 1.26}, {"member": "P_O", "note": "Its own record has further notes.", "HSE06": 1.0, "DD-r²SCAN": 1.03, "HISS": 1.03}, {"member": "As_O", "note": "Its own record has further notes. ", "DD-r²SCAN": 0.99, "HISS": 0.99, "r²SCAN": 0.95}, {"member": "Br_O", "note": "Its own record has further notes.", "HSE06": 2.23, "HISS": 2.41, "r²SCAN": 2.13}]}, {"quantity": "the classical barrier to capturing an electron, in eV, where the level is in the gap and the curves give one under 2.5", "methods_and_checks": ["DFT, in supercells of 120 to 224 sites, with the screened hybrid HSE06, r²SCAN with 1/ε∞ of exact exchange (DD-r²SCAN), the middle-range hybrid HISS and plain r²SCAN. Each has its own band edges and its own curves, along the line between the two charges' minima. A small v is a vacancy. These missed their lab check: half of 16 in HSE06 were 0.12 to 2.3 eV where the measured activation energy is under 0.09, so a high one doesn't show that the real capture is slow."], "members": [{"member": "v_O", "note": "Its own record has further notes. HSE06's and DD-r²SCAN's rest on an extended curve."}, {"member": "C_O", "note": "Its own record has further notes. HSE06's, DD-r²SCAN's, HISS's and r²SCAN's rest on an extended curve."}, {"member": "N_O", "note": "Its own record has further notes."}, {"member": "P_O", "note": "Its own record has further notes."}, {"member": "As_O", "note": "Its own record has further notes. "}, {"member": "Br_O", "note": "Its own record has further notes.", "HSE06": 0.03, "HISS": 0.06, "r²SCAN": 0.0}]}, {"quantity": "the classical barrier to capturing a hole, in eV, where the level is in the gap and the curves give one under 2.5", "methods_and_checks": ["DFT, in supercells of 120 to 224 sites, with the screened hybrid HSE06, r²SCAN with 1/ε∞ of exact exchange (DD-r²SCAN), the middle-range hybrid HISS and plain r²SCAN. Each has its own band edges and its own curves, along the line between the two charges' minima. A small v is a vacancy. These missed their lab check: half of 16 in HSE06 were 0.12 to 2.3 eV where the measured activation energy is under 0.09, so a high one doesn't show that the real capture is slow."], "members": [{"member": "v_O", "note": "Its own record has further notes. HSE06's is over 2.5."}, {"member": "C_O", "note": "Its own record has further notes. HSE06's is over 2.5."}, {"member": "N_O", "note": "Its own record has further notes. HSE06's and r²SCAN's rest on an extended curve."}, {"member": "P_O", "note": "Its own record has further notes. HSE06's is over 2.5."}, {"member": "As_O", "note": "Its own record has further notes. HSE06's is over 2.5."}, {"member": "Br_O", "note": "Its own record has further notes. HSE06's rests on an extended curve."}]}]}